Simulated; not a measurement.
{"material": "amorphous Bi₆₇Zr₃₃ oxide", "family": "optical oxide films and glasses", "design": {"base": "Bi", "second": "Zr", "second_percent": 33, "third": null, "third_percent": 0, "fourth": null, "fourth_percent": 0}, "nominal_atomic_percent": {"Bi": 25.14, "O": 62.48, "Zr": 12.38}, "method": "One cell of this glass, which learned potentials quenched from the melt and DFT then relaxed. One cell's values scatter about the glass's. Springs kept the hot anions from pairing. So fast a quench leaves more disorder than a real glass has, and the composition may really crystallise or unmix. VASP then calculated the cells in r²SCAN+rVV10 at one k-point, without spin. A cell counts as relaxed if no force is over 0.15 eV/Å. A learned potential proposes how the ions follow a strain or a field, and directions in which it slides are pinned. That can leave one cell's modulus a fifth too high. The moduli are Voigt's averages, an upper bound. Neighbours are counted within 1.32 times the cation's usual distance to its three nearest anions, and their means are over the cations. The mean bond length averages each kind of bond's median. The formation energy is from the elements' crystals and molecules, whose runs had their own cutoff and k-meshes, with no correction. The electrons' responses are plain r²SCAN's. ε∞ and the Born charges are from our DFT code, by perturbation theory on a 3×3×3 mesh, and the ions' part of κ from its r²SCAN+rVV10 forces at one k-point. For the charges and the ions' part, our DFT code first relaxed each cell's atoms and volume again, in r²SCAN+rVV10. ε∞, the other values and any relaxed structure shown are of the cells as VASP had relaxed them. The spectrum is VASP's, of independent electrons on a 2×2×2 mesh, with the empty bands raised by HSE06's shift. Tauc's line is fitted where α is 30,000 to 200,000 per cm, and no gap is given where it ends well below the cells' lowest transitions. The index is at 633 nm, from our DFT code's ε∞, with that spectrum's dispersion.", "check_against_measurements": {"summary": "Against measurements on dense films and bulk glasses of oxides and oxynitrides, this method's mean error, and its root-mean-square error in a change, were: density 1% low and 5% (45 cases); Young's modulus 18% low and 21% (29 cases); index 1% high and 3% (34 cases); dielectric constant κ 3% low and 37% (76 cases); Tauc gap 13% low and 23% (31 cases, and 1 with no value). Over amorphous materials of all sorts, they were 1% high and 2% for 50 bond lengths, and 1% high and 13% for 53 coordination numbers. No formation energy or thermal conductivity was compared. Those cases had ε∞, the Born charges and the forces from VASP, so the index and κ with our DFT code's haven't been compared with measurements.", "properties": {"density": {"bar": "met", "least_change_taken_as_resolved": "12%"}, "Young's modulus": {"bar": "missed, with an error in a change of 21% (23% among films), against a bar of 11% and 64% for predicting no change", "least_change_taken_as_resolved": "26%"}, "refractive index": {"bar": "missed, with an error in a change of 4.1% among films, against a bar of 3.5% and 19% for predicting no change", "least_change_taken_as_resolved": "7%"}, "dielectric constant κ": {"bar": "missed, with an error in a change of 37% (45% among films), against a bar of 15% and 90% for predicting no change", "least_change_taken_as_resolved": "57%"}, "Tauc gap": {"bar": "missed, with an error in a change of 23%, against a bar of 9% and 39% for predicting no change", "least_change_taken_as_resolved": "26%"}, "mean bond length": {"bar": "missed, with an error in a change of 2.7% among films, against a bar of 2% and 22% for predicting no change", "least_change_taken_as_resolved": "4%"}, "mean coordination number": {"bar": "missed, with an error in a change of 13% (15% among films), against a bar of 10% and 69% for predicting no change", "least_change_taken_as_resolved": "17%"}}}, "known_limit": "In the comparison with measurements, five of nine films with much La or Zr had a calculated κ of 1.6 to 1.8 times the measured one, though two of LaLuO₃ had a third too little. So a rise in κ that comes from adding either may not be real.", "atoms_in_the_cell": {"Bi": 26, "O": 65, "Zr": 13}, "density_g_per_cm3": 7.479, "youngs_modulus_gpa": 59.14, "mean_coordination": 5.487, "mean_bond_length_angstrom": 2.216, "formation_energy_ev_per_atom": -2.154, "static_dielectric_constant": 26.474, "refractive_index": 2.343, "tauc_gap_ev": 3.29, "bulk_modulus_gpa": 41.382, "shear_modulus_gpa": 23.434, "electronic_dielectric_constant": 5.116, "hse06_gap_between_levels_at_gamma_ev": 2.746, "failures": [], "structure_from_the_learned_potential": {"cubic_cell_side_angstrom": 12.115, "positions_angstrom": {"Bi": [[5.908, 11.987, 7.878], [5.825, 0.651, 11.328], [9.737, 4.651, 1.574], [10.87, 7.804, 3.128], [3.988, 3.099, 5.285], [3.907, 11.522, 4.553], [9.225, 9.295, 0.173], [9.074, 6.007, 10.12], [10.915, 11.273, 6.568], [6.803, 2.428, 3.573], [6.728, 6.692, 0.471], [2.287, 10.063, 9.317], [5.782, 8.958, 10.354], [1.503, 5.232, 3.907], [6.426, 10.336, 2.653], [0.519, 3.003, 0.518], [2.603, 6.393, 7.643], [11.157, 3.619, 9.376], [0.574, 6.127, 12.052], [10.517, 3.107, 4.541], [0.749, 11.868, 2.377], [7.882, 3.014, 7.391], [7.721, 6.327, 4.045], [7.889, 9.33, 5.752], [3.572, 4.54, 11.025], [11.579, 8.107, 8.878]], "O": [[7.156, 2.039, 5.642], [2.647, 9.829, 11.428], [11.39, 5.521, 8.368], [3.528, 10.91, 6.809], [12.068, 7.489, 6.674], [5.371, 9.904, 8.496], [11.038, 4.809, 11.132], [0.29, 9.988, 10.131], [7.799, 9.407, 10.224], [5.856, 10.132, 5.559], [3.135, 3.448, 3.357], [3.403, 6.376, 2.925], [5.35, 10.625, 11.582], [4.535, 0.246, 9.602], [10.141, 9.685, 8.056], [2.564, 9.628, 4.311], [11.512, 6.038, 1.7], [4.842, 1.493, 3.886], [3.505, 0.764, 12.02], [11.466, 1.769, 11.311], [7.904, 10.511, 1.213], [4.58, 2.859, 10.402], [11.305, 3.209, 2.511], [4.475, 9.326, 2.006], [9.45, 4.073, 6.42], [1.051, 7.503, 3.94], [9.645, 7.129, 5.058], [1.589, 7.742, 1.057], [7.238, 0.122, 9.569], [1.815, 10.04, 1.746], [2.847, 1.885, 7.924], [11.582, 4.865, 5.078], [5.251, 0.008, 1.581], [0.043, 0.933, 6.571], [4.957, 5.608, 0.277], [5.395, 2.93, 1.66], [1.669, 7.922, 9.03], [9.035, 6.648, 2.352], [2.619, 5.076, 5.678], [7.391, 8.543, 3.647], [0.315, 11.489, 0.279], [8.717, 6.484, 7.676], [10.399, 0.156, 8.899], [6.528, 7.889, 6.489], [2.554, 0.899, 5.229], [2.94, 12.023, 2.569], [5.612, 4.133, 4.13], [2.834, 8.074, 6.411], [11.049, 9.372, 1.426], [3.088, 3.846, 0.87], [1.536, 1.601, 1.624], [6.892, 6.525, 9.854], [8.869, 4.158, 3.595], [0.79, 10.454, 7.117], [4.646, 7.165, 8.025], [8.145, 5.338, 11.981], [1.405, 0.187, 9.456], [9.947, 10.85, 11.067], [9.054, 4.032, 9.398], [11.558, 9.886, 4.787], [6.436, 5.797, 2.322], [1.778, 3.117, 10.634], [6.43, 4.516, 7.303], [11.673, 7.771, 11.321], [7.812, 10.924, 7.392]], "Zr": [[2.691, 8.296, 2.712], [10.429, 5.94, 6.548], [3.737, 1.788, 1.882], [8.849, 10.917, 9.184], [0.993, 8.925, 5.575], [4.595, 4.77, 2.237], [1.859, 0.384, 7.039], [6.669, 6.364, 7.886], [2.972, 1.606, 9.898], [4.658, 9.016, 6.793], [3.666, 10.907, 0.803], [0.632, 9.395, 0.103], [11.647, 12.066, 10.502]]}}, "structure_relaxed_by_dft": {"cubic_cell_side_angstrom": 11.936, "positions_angstrom": {"Bi": [[5.742, 11.708, 7.594], [5.865, 0.597, 11.147], [9.57, 4.471, 1.418], [10.239, 8.012, 3.302], [3.918, 2.974, 5.311], [3.861, 11.291, 4.473], [9.125, 9.442, 0.286], [8.79, 5.998, 9.953], [10.659, 11.292, 6.508], [6.804, 2.106, 3.456], [6.851, 6.85, 1.058], [2.317, 9.907, 9.097], [5.728, 8.654, 10.189], [1.335, 5.135, 3.74], [6.452, 10.325, 2.543], [0.655, 3.082, 0.469], [2.165, 6.214, 7.426], [10.814, 3.475, 9.271], [0.423, 6.085, 11.739], [10.409, 2.837, 4.518], [0.696, 11.753, 2.272], [7.732, 2.758, 7.376], [7.508, 5.538, 4.32], [7.869, 8.972, 5.751], [3.837, 4.6, 10.943], [11.332, 8.04, 8.826]], "O": [[7.157, 1.779, 5.561], [2.638, 9.717, 11.198], [11.194, 5.438, 8.359], [3.528, 10.776, 6.715], [0.158, 7.17, 6.615], [5.433, 9.594, 8.27], [10.693, 4.671, 11.034], [0.274, 9.915, 9.886], [7.769, 9.186, 10.07], [5.827, 9.814, 5.397], [3.154, 3.429, 3.343], [3.188, 6.242, 2.848], [5.378, 10.4, 11.486], [4.501, 0.15, 9.437], [10.003, 9.573, 7.827], [2.381, 9.56, 4.224], [11.223, 5.872, 1.558], [4.777, 1.445, 3.894], [3.578, 0.791, 11.84], [11.328, 1.869, 11.069], [7.865, 10.912, 1.104], [4.726, 2.841, 10.231], [11.176, 3.06, 2.508], [4.347, 9.171, 1.993], [9.302, 3.861, 6.406], [0.931, 7.4, 3.837], [9.528, 6.952, 5.079], [1.531, 7.638, 0.904], [7.159, 0.134, 9.327], [1.763, 9.926, 1.676], [2.976, 1.927, 7.748], [11.381, 4.648, 5.07], [5.261, 0.043, 1.664], [0.049, 1.164, 6.473], [5.162, 5.604, 0.516], [5.44, 2.917, 1.682], [1.573, 7.802, 9.01], [8.552, 6.234, 2.457], [2.446, 4.953, 5.553], [8.248, 9.059, 3.53], [0.488, 11.478, 0.128], [8.473, 6.318, 7.511], [10.259, 0.206, 8.603], [6.246, 7.401, 6.072], [2.556, 0.976, 5.132], [2.902, 11.853, 2.511], [5.775, 3.963, 4.073], [2.709, 7.932, 6.285], [10.971, 9.652, 1.399], [3.154, 3.85, 0.871], [1.599, 1.656, 1.581], [6.658, 6.441, 9.646], [8.617, 3.757, 3.577], [0.736, 10.423, 6.855], [4.502, 6.985, 7.922], [8.04, 5.483, 11.92], [1.457, 0.263, 9.206], [9.829, 10.843, 10.823], [8.706, 3.948, 9.316], [11.091, 9.501, 4.728], [5.988, 6.251, 2.903], [1.893, 3.181, 10.456], [6.223, 4.225, 7.128], [11.239, 7.795, 11.174], [7.801, 10.839, 7.118]], "Zr": [[2.553, 8.164, 2.624], [10.28, 5.721, 6.517], [3.749, 1.792, 1.88], [8.668, 10.746, 9.001], [0.902, 8.775, 5.438], [4.585, 4.761, 2.363], [1.812, 0.471, 6.938], [6.4, 6.097, 7.68], [3.074, 1.665, 9.74], [4.598, 8.65, 6.616], [3.637, 10.726, 0.773], [0.597, 9.322, 0.046], [11.539, 0.05, 10.261]]}}, "run_times": ["r²SCAN response to a field in our DFT code, 8 runs (96 to 104 atoms): 37 to 46 s each on one H100.", "r²SCAN+rVV10 relaxation in our DFT code, 4 runs (96 to 104 atoms): 67 to 233 s each on 8 vCPUs (AMD EPYC, Intel Xeon).", "r²SCAN+rVV10 force constants in our DFT code, along moves proposed by the learned potential PET-MAD-S 1.6, 4 runs (96 to 104 atoms): 181 to 323 s each on 8 vCPUs (AMD EPYC, Intel Xeon)."]}